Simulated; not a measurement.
{"formula": "Sc4In", "space_group": "I4/mmm", "property": "orbital make-up of the electronic states", "method": {"name": "r²SCAN, with Löwdin's projections of the states", "program": "our DFT code", "known_error": "In our tests on 61 crystals, our DFT code and VASP agreed within 0.05 eV on a centre and 1 point on a share nine times in ten, but another choice of orbitals often changes a share by 10 to 60% of itself, and typically moves a centre by 0.1 eV, or by 0.3 for an early metal's d and 0.7 for a metal's p."}, "notes": ["Our DFT code projects the states on free atoms' orbitals, made orthogonal by Löwdin's method, and our own script averages over energy, so counts and shares are approximate.", "A shell's centre is the mean energy of the middle 80% of its filled states, over all its element's atoms, and its marks are the means around their 10% and 90% points. Its count includes its share of the bonds, so a formally empty shell has one too.", "Energies are from the Fermi level, and states are counted down to −17 eV. A shell may have gaps between its marks, so its centre is a mean and needn't be a level. Weight in a distant band can pull a mark far out, and the centre too.", "Densities of states are of both spins, and are converged to about 5%, except beside narrow peaks and in dips. Those at the Fermi level are averaged over about 0.1 eV, so beside a steep edge they take in its tail.", "The rest of the states lies in shells that aren't named, such as most elements' outer s, or in no orbital, as between the atoms. Most metals' empty p shells aren't projected on, so their neighbours' counts and shares take in part of that weight.", "The d shell of Sc is wide enough to take in part of the neighbours' states, so its weight in the filled states and at the Fermi level can be too high.", "These states are calculated without spin–orbit coupling, which would split In 5p.", "The remaining notes are on the crystal's structure and ground state.", "r²SCAN can give a metal moments that are too large, or that the real one lacks, and can choose the wrong order."], "structure": {"cell": {"a": 3.36, "c": 21.488}, "sites": [["Sc", "4e", 0, 0, 0.1957], ["Sc", "4e", 0, 0, 0.4079], ["In", "2a", 0, 0, 0]], "relaxed_in": "r²SCAN", "starting_structure": "a calculated one from the Alexandria database"}, "values": {"filled_shells": {"Sc 3d": {"electrons_per_atom": 1.8, "centre_eV": -1.05, "lower_mark_eV": -2.7, "upper_mark_eV": -0.3}, "In 5s": {"electrons_per_atom": 1.2, "centre_eV": -5.87, "lower_mark_eV": -7.9, "upper_mark_eV": -2.6}, "In 5p": {"electrons_per_atom": 2.6, "centre_eV": -2.42, "lower_mark_eV": -5.8, "upper_mark_eV": -0.8}}, "states_at_the_fermi_level_per_eV_per_atom": 0.56, "mean_states_per_eV_per_atom_in_ranges_from_the_fermi_level": {"−1.5 to 0 eV": 0.99, "−0.3 to 0 eV": 0.61, "0 to 0.3 eV": 0.94, "0 to 1.5 eV": 1.36}, "shares_at_the_fermi_level_percent": {"Sc 3d": 83, "In 5p": 7, "In 5s": 1, "the rest": 10}, "states_at_the_fermi_level_per_eV_per_atom_of_its_element": {"Sc 3d": 0.58, "In 5s": 0.017, "In 5p": 0.18}}, "ground_state": {"method": "r²SCAN", "program": "our DFT code", "energy_above_hull_meV_per_atom": 97, "magnetic_order": "antiferromagnetic"}, "notes_on_the_results": {"notes": ["Within 1.5 eV of the Fermi level the density of states, per eV and atom and averaged over about 0.1 eV, is highest (2.34) at +1.30 eV. Within 1.5 eV of the Fermi level it is lowest (0.52) at −0.10 eV."]}, "run_times": {"this_property": ["Our DFT code, r²SCAN single point with density of states (10 atoms, 363 k-points, 1,200-point k-mesh for the density of states, spin-polarised): 74 s on 16 vCPUs (Intel Xeon)."]}}